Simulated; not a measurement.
{"series": "F at the O vacancy of amorphous In₃GaZn₂O₈ in a stack of amorphous HfO₂ on amorphous In₃GaZn₂O₈, by its depth at interface 1, amorphous In₃GaZn₂O₈ under amorphous HfO₂", "what_changes": "its depth, and with it the local bonds and strain, which differ from site to site", "about": "These values are gathered from the members' own records, and the series may have further members that aren't given here. A pair of members is compared in the methods that have both. The methods disagree on it if two put it in opposite orders, each by more than any stated margin, and it's otherwise too close to tell if one is within that margin. Signs are counted likewise. A percentage is null where the mean size is within the margin. Agreement between methods doesn't show that they're right.", "quantities": [{"quantity": "the binding energy against the free atoms or radicals, in eV, with the Fermi level at mid-gap in amorphous In₃GaZn₂O₈", "methods_and_checks": ["Plane-wave PAW DFT, with waves that fade out about a cutoff of 510 eV and end at 561, the one k-point (¼, ¼, ¼) and 0.01 eV of Gaussian smearing. The meta-GGA r²SCAN and the screened hybrid HSE06 each relaxed all the atoms, at a fixed lattice. The learned potential PET-MAD proposed the forms. Each defect is in its lowest held charge, and a group such as OH is whole unless a note says otherwise. A layer's band edges are calculated apart, in the same functional on a k-mesh, and lined up by the potential at its inner atoms. They are the bulk material's, and lack a thin layer's confinement, though a monolayer's are those of the lone sheet. A crystal's have r²SCAN's shift from spin–orbit coupling, which nothing else has, and a glass's lie in the tails of its bands. Against 10 measured activation energies of H₂'s reaction with dangling bonds and of the H's loss, with zero-point terms, HSE06 was 0.35 eV off on average (16% of their size). That missed our marks, but beat predicting no change between like cases. The others' mean misses were: HISS 0.36 eV (17%), r²SCAN 0.39 eV (18%). At the Si and Ge of a channel, its barriers counted from H₂ in the gas were on average 0.33 eV too low (21%), and its energies to free an H atom 0.48 eV too high (18%). Some of the measured barriers count from H₂ dissolved in the oxide, which could move that first error by 0.1 eV (6%) either way. Those are all in Si, SiGe, SiC or SiO₂, and no other material's, passivant's or step's energy was checked. r²SCAN's anharmonic X–H stretches were on average 2.6% from 12 measured ones, some of them on free surfaces. That failed our check, as it did no better between like cases than predicting no change. Against 10 measured levels of dangling bonds at Si and SiC under SiO₂, HSE06 was 0.58 eV off on average (28% of the gap). That failed our check, as it did no better between like cases than predicting no change. On Si its +1/0 levels were on average 0.31 eV too low (28%), and its 0/−1 levels 0.13 eV too high (12%). On SiC those of a C adatom over a second-layer C, which may not be the measured centre, were 2.01 eV too high (62%). Against 46 measured levels of main-group defects in bulk crystals, placed in the middle of such stacks' channels, HSE06 gave a value for 43, and was 0.13 eV off on average (7% of the gap). That missed our marks, but beat predicting no change between like cases. Against 24 measured levels of transition metals placed likewise, HSE06 was 0.18 eV off on average (13% of the gap). That passed our check. Against 9 measured levels in insulators, which are less surely assigned, HSE06 gave a value for 7, and was 0.54 eV off on average (8% of the insulator's calculated gap), mostly too low. That missed our marks, but beat predicting no change between like cases. Against 36 measured valence offsets at insulators, HSE06 was 0.73 eV off on average (36% of their size), mostly too low. That missed our marks, but beat predicting no change between like cases. HSE06's isotropic hyperfine couplings were a median of 22% from 9 measured ones. That missed our marks, but beat predicting no change between like cases."], "members": [{"member": "at a depth of 0.5 Å (O257, which was bonded to one Ga, one Hf and one Zn)", "note": "At mid-gap HSE06 has the charge +2 when bare, and +1 with the passivant.", "HSE06": 4.92, "HISS": 5.07, "r²SCAN": 5.54}, {"member": "at a depth of 1.2 Å (O213, which was bonded to two In and one Hf)", "note": "At mid-gap HSE06 has the charge +2 when bare, and +1 with the passivant. Bare: In HSE06's charge +2 every held start rebonded, so that the defect left the site at which it was made, or spread into the glass. A level to a charge that stayed includes that rearrangement, which needn't be undone when the carrier returns.", "HSE06": 3.64, "HISS": 3.85, "r²SCAN": 4.22}, {"member": "at a depth of 2.9 Å (O227, which was bonded to two Ga and two In)", "note": "At mid-gap HSE06 has the charge +2 when bare, and +1 with the passivant. Bare: In HSE06's charge +2 the atoms that have moved or rebonded reach nearly or right across the cell, so that form may need its own periodic images. Bare: In HSE06's charge +2 the stack has rebonded well beyond the defect, and an atom over 5 Å away has moved by over 1 Å. Its energy and levels include that rearrangement.", "HSE06": 3.58, "HISS": 3.85, "r²SCAN": 4.24}, {"member": "at a depth of 6.4 Å (O65, which was bonded to two In, one Ga and one Zn)", "note": "At mid-gap HSE06 has the charge +2 when bare, and +1 with the passivant.", "HSE06": 3.17, "HISS": 3.11, "r²SCAN": 4.01}], "agreement": {"margin": 0.05, "all methods": {"on_each_member's_sign": {"agree": 4, "disagree": 0}, "on_each_pair's_order": {"agree": 5, "disagree": 0, "too_close_to_tell": 1}}, "HISS against HSE06": {"on_each_member's_sign": {"agree": 4, "disagree": 0}, "on_each_pair's_order": {"agree": 5, "disagree": 0, "too_close_to_tell": 1}, "mean_difference": 0.143, "mean_absolute_difference_as_percent_of_the_mean_size": 4.5, "mean_absolute_difference_in_changes_between_members_as_percent_of_their_mean_size": 19.8}, "r²SCAN against HSE06": {"on_each_member's_sign": {"agree": 4, "disagree": 0}, "on_each_pair's_order": {"agree": 5, "disagree": 0, "too_close_to_tell": 1}, "mean_difference": 0.675, "mean_absolute_difference_as_percent_of_the_mean_size": 17.6, "mean_absolute_difference_in_changes_between_members_as_percent_of_their_mean_size": 15.4}}}, {"quantity": "the energy that passivation takes up, in eV, with atoms exchanged with their elements and the Fermi level at mid-gap in amorphous In₃GaZn₂O₈", "methods_and_checks": ["Plane-wave PAW DFT, with waves that fade out about a cutoff of 510 eV and end at 561, the one k-point (¼, ¼, ¼) and 0.01 eV of Gaussian smearing. The meta-GGA r²SCAN and the screened hybrid HSE06 each relaxed all the atoms, at a fixed lattice. The learned potential PET-MAD proposed the forms. Each defect is in its lowest held charge, and a group such as OH is whole unless a note says otherwise. A layer's band edges are calculated apart, in the same functional on a k-mesh, and lined up by the potential at its inner atoms. They are the bulk material's, and lack a thin layer's confinement, though a monolayer's are those of the lone sheet. A crystal's have r²SCAN's shift from spin–orbit coupling, which nothing else has, and a glass's lie in the tails of its bands. Against 10 measured activation energies of H₂'s reaction with dangling bonds and of the H's loss, with zero-point terms, HSE06 was 0.35 eV off on average (16% of their size). That missed our marks, but beat predicting no change between like cases. The others' mean misses were: HISS 0.36 eV (17%), r²SCAN 0.39 eV (18%). At the Si and Ge of a channel, its barriers counted from H₂ in the gas were on average 0.33 eV too low (21%), and its energies to free an H atom 0.48 eV too high (18%). Some of the measured barriers count from H₂ dissolved in the oxide, which could move that first error by 0.1 eV (6%) either way. Those are all in Si, SiGe, SiC or SiO₂, and no other material's, passivant's or step's energy was checked. r²SCAN's anharmonic X–H stretches were on average 2.6% from 12 measured ones, some of them on free surfaces. That failed our check, as it did no better between like cases than predicting no change. Against 10 measured levels of dangling bonds at Si and SiC under SiO₂, HSE06 was 0.58 eV off on average (28% of the gap). That failed our check, as it did no better between like cases than predicting no change. On Si its +1/0 levels were on average 0.31 eV too low (28%), and its 0/−1 levels 0.13 eV too high (12%). On SiC those of a C adatom over a second-layer C, which may not be the measured centre, were 2.01 eV too high (62%). Against 46 measured levels of main-group defects in bulk crystals, placed in the middle of such stacks' channels, HSE06 gave a value for 43, and was 0.13 eV off on average (7% of the gap). That missed our marks, but beat predicting no change between like cases. Against 24 measured levels of transition metals placed likewise, HSE06 was 0.18 eV off on average (13% of the gap). That passed our check. Against 9 measured levels in insulators, which are less surely assigned, HSE06 gave a value for 7, and was 0.54 eV off on average (8% of the insulator's calculated gap), mostly too low. That missed our marks, but beat predicting no change between like cases. Against 36 measured valence offsets at insulators, HSE06 was 0.73 eV off on average (36% of their size), mostly too low. That missed our marks, but beat predicting no change between like cases. HSE06's isotropic hyperfine couplings were a median of 22% from 9 measured ones. That missed our marks, but beat predicting no change between like cases."], "members": [{"member": "at a depth of 0.5 Å (O257, which was bonded to one Ga, one Hf and one Zn)", "note": "At mid-gap HSE06 has the charge +2 when bare, and +1 with the passivant.", "HSE06": -4.14, "HISS": -4.42, "r²SCAN": -4.69}, {"member": "at a depth of 1.2 Å (O213, which was bonded to two In and one Hf)", "note": "At mid-gap HSE06 has the charge +2 when bare, and +1 with the passivant. Bare: In HSE06's charge +2 every held start rebonded, so that the defect left the site at which it was made, or spread into the glass. A level to a charge that stayed includes that rearrangement, which needn't be undone when the carrier returns.", "HSE06": -2.87, "HISS": -3.2, "r²SCAN": -3.37}, {"member": "at a depth of 2.9 Å (O227, which was bonded to two Ga and two In)", "note": "At mid-gap HSE06 has the charge +2 when bare, and +1 with the passivant. Bare: In HSE06's charge +2 the atoms that have moved or rebonded reach nearly or right across the cell, so that form may need its own periodic images. Bare: In HSE06's charge +2 the stack has rebonded well beyond the defect, and an atom over 5 Å away has moved by over 1 Å. Its energy and levels include that rearrangement.", "HSE06": -2.8, "HISS": -3.2, "r²SCAN": -3.39}, {"member": "at a depth of 6.4 Å (O65, which was bonded to two In, one Ga and one Zn)", "note": "At mid-gap HSE06 has the charge +2 when bare, and +1 with the passivant.", "HSE06": -2.4, "HISS": -2.46, "r²SCAN": -3.15}], "agreement": {"margin": 0.05, "all methods": {"on_each_member's_sign": {"agree": 4, "disagree": 0}, "on_each_pair's_order": {"agree": 5, "disagree": 0, "too_close_to_tell": 1}}, "HISS against HSE06": {"on_each_member's_sign": {"agree": 4, "disagree": 0}, "on_each_pair's_order": {"agree": 5, "disagree": 0, "too_close_to_tell": 1}, "mean_difference": -0.268, "mean_absolute_difference_as_percent_of_the_mean_size": 8.8, "mean_absolute_difference_in_changes_between_members_as_percent_of_their_mean_size": 20.2}, "r²SCAN against HSE06": {"on_each_member's_sign": {"agree": 4, "disagree": 0}, "on_each_pair's_order": {"agree": 5, "disagree": 0, "too_close_to_tell": 1}, "mean_difference": -0.598, "mean_absolute_difference_as_percent_of_the_mean_size": 19.6, "mean_absolute_difference_in_changes_between_members_as_percent_of_their_mean_size": 14.9}}}]}